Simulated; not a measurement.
{"formula": "MnCoSn", "space_group": "Pmmn", "property": "orbital make-up of the electronic states", "method": {"name": "r²SCAN, with Löwdin's projections of the states", "program": "our DFT code", "known_error": "In our tests on 61 crystals, our DFT code and VASP agreed within 0.05 eV on a centre and 1 point on a share nine times in ten, but another choice of orbitals often changes a share by 10 to 60% of itself, and typically moves a centre by 0.1 eV, or by 0.3 for an early metal's d and 0.7 for a metal's p."}, "notes": ["Our DFT code projects the states on free atoms' orbitals, made orthogonal by Löwdin's method, and our own script averages over energy, so counts and shares are approximate.", "A shell's centre is the mean energy of the middle 80% of its filled states, over all its element's atoms, and its marks are the means around their 10% and 90% points. Its count includes its share of the bonds, so a formally empty shell has one too.", "Energies are from the Fermi level, and states are counted down to −12 eV, or −17 for Sn 5s and Sn 5p. A shell may have gaps between its marks, so its centre is a mean and needn't be a level. Weight in a distant band can pull a mark far out, and the centre too.", "Densities of states are of both spins, and are converged to about 5%, except beside narrow peaks and in dips. Those at the Fermi level are averaged over about 0.1 eV, so beside a steep edge they take in its tail.", "The rest of the states lies in shells that aren't named, such as most elements' outer s, or in no orbital, as between the atoms. Most metals' empty p shells aren't projected on, so their neighbours' counts and shares take in part of that weight.", "These states are calculated without spin–orbit coupling, which would split Sn 5p.", "The remaining notes are on the crystal's structure and ground state.", "r²SCAN puts the magnetic metals Cr, Fe and Co too low in energy beside many of their compounds, so one that has been made can seem unstable, most of all where that element is among its competing phases. r²SCAN puts grey tin, the reference for Sn, about 0.1 eV per atom too far below white tin, the metal (against the real difference in Mehl et al., arXiv:2010.07168). So a metal's formation energy can be about 0.1 eV too high for each Sn atom, as our fit to measured intermetallics also finds, with a wide scatter. That changes its energy above the hull only where elemental Sn is a competing phase.", "r²SCAN can give a metal moments that are too large, or that the real one lacks, and can choose the wrong order.", "r²SCAN's large moments on Mn made several metals' volumes over 5% too large in our tests."], "caution": "The crystal's structure or ground state is in some doubt; see the notes after the results.", "values": {"filled_shells": {"Mn 3d": {"electrons_per_atom": 5.7, "centre_eV": -2.78, "lower_mark_eV": -4.5, "upper_mark_eV": -1.1}, "Co 3d": {"electrons_per_atom": 8.0, "centre_eV": -2.01, "lower_mark_eV": -3.9, "upper_mark_eV": -0.7}, "Sn 5s": {"electrons_per_atom": 1.5, "centre_eV": -8.18, "lower_mark_eV": -10.3, "upper_mark_eV": -3.4}, "Sn 5p": {"electrons_per_atom": 3.1, "centre_eV": -3.76, "lower_mark_eV": -6.8, "upper_mark_eV": -1.0}}, "states_at_the_fermi_level_per_eV_per_atom": 0.37, "mean_states_per_eV_per_atom_in_ranges_from_the_fermi_level": {"−1.5 to 0 eV": 0.98, "−0.3 to 0 eV": 0.54, "0 to 0.3 eV": 0.29, "0 to 1.5 eV": 0.58}, "shares_at_the_fermi_level_percent": {"Co 3d": 47, "Mn 3d": 20, "Sn 5p": 18, "Sn 5s": 4, "the rest": 10}, "states_at_the_fermi_level_per_eV_per_atom_of_its_element": {"Mn 3d": 0.23, "Co 3d": 0.53, "Sn 5s": 0.044, "Sn 5p": 0.2}}, "structure": {"origin_choice": 2, "cell": {"a": 4.111, "b": 5.39, "c": 8.387}, "sites": [["Mn", "4e", 0.25, 0.0003, 0.2479], ["Co", "2a", 0.25, 0.25, 0.6508], ["Co", "2b", 0.25, 0.75, 0.8474], ["Sn", "2a", 0.25, 0.25, 0.9502], ["Sn", "2b", 0.25, 0.75, 0.5488]], "relaxed_in": "r²SCAN", "starting_structure": "a calculated one from the Open Quantum Materials Database"}, "ground_state": {"method": "r²SCAN", "program": "our DFT code", "energy_above_hull_meV_per_atom": 118, "magnetic_order": "antiferromagnetic"}, "notes_on_the_results": {"notes": ["Within 1.5 eV of the Fermi level the density of states, per eV and atom and averaged over about 0.1 eV, is highest (1.79) at −1.40 eV. Within 1.5 eV of the Fermi level it is lowest (0.28) at +0.15 eV.", "The remaining notes are on the crystal's structure and ground state.", "The crystal's structure is within 0.1 Å of space group Cmcm.", "The crystal's relaxation began in space group P6_3/mmc with 6 atoms in the primitive cell, and didn't keep that symmetry.", "Against the structure on which the magnetic orders were first compared, the lowest one's relaxation strains the crystal by up to 10.5% and shifts atoms by up to 0.52 Å."]}, "run_times": {"this_property": ["Our DFT code, r²SCAN single point with density of states (24 atoms, 189 k-points, 768-point k-mesh for the density of states, spin-polarised): 5.0 min on 16 vCPUs (AMD EPYC)."]}}